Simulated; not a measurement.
{"material": "amorphous Sn₄₇Zn₃₉In₈Ge₆ oxide", "nominal_atomic_percent": {"Ge": 2.33, "In": 3.11, "O": 61.09, "Sn": 18.29, "Zn": 15.18}, "how_its_cells_were_made": "The learned potential PET-MAD-S 1.6 cooled 6 melts of about 99 atoms (starting temperature 3100 to 3600 K) at 69 to 80 K/ps, with its pressure corrected to DFT's, to 45% of their starting temperature, and then to 300 K in a few ps. VASP, in r²SCAN+rVV10 without spin, then relaxed each glass's atoms and volume at 0 K. Springs kept the hot anions from pairing. So fast a quench leaves more disorder than a real glass has, and the composition may really crystallise or unmix.", "cell": "Number 5 of 6. One cell's values scatter about the glass's.", "atoms_in_the_cell": {"Ge": 2, "In": 4, "O": 61, "Sn": 18, "Zn": 15}, "structure": {"method": "A learned potential's quench, last relaxed in r²SCAN+rVV10 by our DFT code.", "cubic_cell_side_angstrom": 10.716, "positions_angstrom": {"Ge": [[8.43, 8.17, 7.24], [3.02, 6.25, 7.13]], "In": [[0.24, 1.92, 1.2], [6.21, 4.82, 4.35], [1.41, 5.47, 4.38], [6.16, 8.88, 4.54]], "O": [[7.19, 4.29, 0.76], [9.48, 6.74, 7.34], [7.69, 7.97, 5.6], [0.68, 0.88, 5.69], [2.01, 2.96, 1.83], [4.08, 4.86, 6.73], [7.51, 3.32, 3.27], [7.12, 0.88, 2.31], [1.47, 5.88, 6.42], [3.7, 1.09, 3.54], [6.91, 5.25, 9.0], [5.5, 6.75, 4.15], [9.35, 10.58, 3.64], [9.01, 1.21, 8.51], [3.7, 1.63, 6.88], [6.86, 8.06, 8.02], [10.09, 2.47, 3.32], [3.71, 10.25, 8.5], [10.5, 7.97, 4.34], [4.67, 7.77, 9.59], [4.71, 9.88, 5.78], [4.63, 3.08, 1.51], [1.51, 0.18, 1.14], [4.27, 8.99, 3.35], [1.08, 0.56, 8.75], [8.85, 2.16, 5.76], [1.69, 9.72, 3.75], [3.45, 1.43, 10.16], [1.51, 9.31, 6.43], [2.82, 5.23, 0.45], [6.4, 10.68, 8.15], [8.01, 5.86, 3.24], [6.27, 2.4, 7.42], [8.24, 6.77, 0.05], [2.51, 7.23, 4.24], [9.33, 0.71, 0.67], [5.0, 3.12, 4.55], [9.2, 9.84, 6.59], [1.09, 3.11, 10.21], [4.43, 3.46, 9.06], [0.28, 5.65, 2.62], [3.35, 5.08, 3.27], [6.99, 4.85, 6.24], [9.47, 4.17, 8.48], [6.85, 0.54, 5.15], [3.88, 7.68, 6.73], [10.68, 5.96, 10.09], [7.31, 9.5, 0.25], [1.46, 8.5, 9.95], [6.34, 1.59, 10.24], [10.06, 8.58, 1.46], [2.47, 7.6, 1.59], [3.87, 9.83, 0.69], [9.3, 8.88, 8.92], [10.0, 4.59, 4.99], [2.4, 6.07, 8.74], [7.48, 8.59, 2.88], [1.97, 3.38, 4.73], [9.75, 3.89, 1.0], [0.9, 3.27, 7.17], [5.32, 7.07, 1.31]], "Sn": [[9.34, 4.41, 2.95], [3.45, 3.08, 3.25], [3.99, 6.91, 2.82], [7.71, 0.99, 6.99], [10.11, 7.83, 10.35], [0.11, 2.73, 5.38], [5.78, 4.29, 7.74], [8.53, 9.95, 1.81], [8.61, 4.82, 10.17], [4.89, 1.35, 8.69], [10.71, 9.82, 5.05], [2.38, 10.39, 10.05], [3.02, 10.36, 2.4], [8.18, 1.52, 3.93], [2.96, 7.09, 10.38], [6.51, 2.53, 1.26], [3.05, 8.85, 5.24], [3.13, 3.3, 10.7]], "Zn": [[5.11, 9.0, 7.81], [7.82, 0.34, 9.89], [10.27, 10.36, 8.23], [0.38, 5.49, 8.11], [2.2, 0.39, 7.09], [0.89, 4.88, 0.85], [10.71, 2.49, 8.71], [8.74, 7.44, 4.1], [8.82, 5.06, 6.66], [4.88, 1.2, 5.27], [0.82, 7.9, 2.67], [5.52, 8.92, 0.47], [7.16, 6.83, 1.77], [2.8, 3.31, 6.63], [6.54, 7.04, 9.6]]}}, "density": {"method": "The volume that VASP's r²SCAN+rVV10 gave after the learned potential's quench.", "known_error": "It was 4% from the measured density (root mean square) in 45 oxide glasses and dense films.", "g_per_cm3": 6.34}, "thermal_conductivity": {"method": "Calculated by the harmonic theory of Allen and Feldman, in r²SCAN+rVV10 without spin, by our plane-wave PAW DFT code. That relaxed the cell's atoms again at its volume, to 0.003 eV/Å, and found its force constants by perturbation theory, at 500 eV and Γ. They were interpolated to 4×4×4 wavevectors, with the long-ranged forces of the Born charges. A mode's diffusivity sums its couplings to the others by the heat flux, and we gave that sum's delta function a Gaussian's standard deviation of 1 meV, which is four spacings of the lower half of the modes. The modes have Bose–Einstein statistics, and the structure is frozen at every temperature. Anharmonicity, the long free paths of sound waves, any electrons' heat and a film's interfaces are left out.", "known_error": "It usually reads low, and it failed its check on films. For about 55 bulk oxide glasses at room temperature, it gave a median 0.8 of the measured value, and 0.65 to 1.1 for eight in ten. About a quarter of those were measured as diffusivities, which we multiplied by our own heat capacities. For 19 oxide and nitride films the median was 0.8 too, but that range was 0.5 to 1.6, and it predicted the changes between one laboratory's films no better than assuming none. In–Zn and In–Ga–Zn oxides read 0.45 to 0.75, and no oxide of Hf or Zr could be checked. Other temperatures are nearly unchecked, and the cold values can be much lower still, as Si₃N₄'s was at 100 K.", "at_300_k_w_per_m_k": 0.835, "along_x_y_and_z_at_300_k_w_per_m_k": [0.833, 0.844, 0.828], "by_temperature_w_per_m_k": {"100 K": 0.474, "150 K": 0.623, "200 K": 0.722, "250 K": 0.789, "300 K": 0.835, "400 K": 0.891, "500 K": 0.921, "600 K": 0.939}}, "dielectric_response": {"method": "Perturbation theory in r²SCAN+rVV10 by our DFT code, on a shifted 2×2×2 mesh, with the ions' part from the harmonic modes at Γ. One soft mode can dominate that part in a cell.", "known_error": "These weren't themselves checked against measurements. In 356 oxide cells both constants were a median 2% above those of a method in VASP, whose static constant erred by about 25% against measured oxides. That one was 1.6 to 1.8 times too high for five of nine films with much La or Zr, and only 0.4 to 0.6 of the four highest measured constants, those of Nb₂O₅, SrTa₂O₆, LaLuO₃ and a bismuth borate.", "electronic_dielectric_constant": 4.26, "static_dielectric_constant": 14.6, "mean_born_charges_e": {"Ge": 3.58, "In": 3.39, "O": -2.08, "Sn": 4.01, "Zn": 2.25}}, "run_times": ["r²SCAN+rVV10 relaxation, perturbation theory with a field and Allen–Feldman sums in our DFT code (100 atoms): 563 s on 16 vCPUs (AMD EPYC)."]}